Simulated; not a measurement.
{"formula": "BiNiIn2S6", "space_group": "P2_1/m", "property": "band gap and magnetic moments under pressure", "method": {"name": "r²SCAN+rVV10, from cells of slightly less and more volume with the shape and atoms relaxed, at 0 K", "program": "dft", "known_error": "In our tests of r²SCAN on nine mostly stiff crystals without moments, the gap's dE/d ln V was on average 1.0 eV from the measured one and its dE/dP 7 meV per GPa, though a soft crystal's error per GPa can be many times that, and those tests say nothing of a magnet's slopes."}, "notes": ["Its molecules, chains or layers are only weakly bound to one another, so the modulus, and any slope per GPa, is rough.", "The slopes leave out spin–orbit coupling, which can change them.", "The remaining notes are on the crystal's structure and ground state.", "r²SCAN's large moments can open a gap in a chalcogenide or pnictide of Fe, Co or Ni that is really a metal, as FeSe is, though a real gap may also be over twice as wide.", "r²SCAN+rVV10 can choose the wrong magnetic order, or give one to a crystal that really has none."], "caution": "Some of these results are doubtful; see the notes after them.", "structure": {"cell": {"a": 11.292, "b": 3.79, "c": 12.317, "beta": 115.08}, "sites": [["Bi", "2e", 0.1008, 0.25, 0.3925], ["Ni", "2e", 0.5872, 0.25, 0.893], ["In", "2e", 0.224, 0.25, 0.7743], ["In", "2e", 0.4626, 0.25, 0.3616], ["S", "2e", 0.3221, 0.25, 0.1301], ["S", "2e", 0.4296, 0.25, 0.7134], ["S", "2e", 0.654, 0.25, 0.5756], ["S", "2e", 0.6567, 0.25, 0.0849], ["S", "2e", 0.8676, 0.25, 0.3964], ["S", "2e", 0.9951, 0.25, 0.7742]], "relaxed_in": "r²SCAN+rVV10", "starting_structure": "a calculated one from the Open Quantum Materials Database"}, "values": {"gap_slope_with_pressure_meV_per_GPa": -19.8, "gap_slope_with_log_volume_eV": 0.75, "least_direct_gap_slope_with_log_volume_eV": -0.43, "log_moment_slope_with_log_volume": 0.73, "hydrostatic_bulk_modulus_GPa": 37.8}, "ground_state": {"method": "r²SCAN+rVV10", "program": "dft", "energy_above_hull_meV_per_atom": 127, "band_gap_eV": 0.26, "band_gap_with_spin_orbit_eV": 0.25, "magnetic_order": "antiferromagnetic"}, "notes_on_the_results": {"notes": ["With 1% less and more volume (steps of 0.01 in ln V), and the shape and atoms relaxed, in the same magnetic order, the pressure changes by +0.39 and −0.37 GPa, which is a bulk modulus of 37.8 GPa. Each 1% of volume changes a by 0.57%, b by 0.21% and c by 0.39%, and the angles too.", "The r²SCAN+rVV10 gap changes by −6 meV when squeezed and by +9 meV when stretched, so dE/d ln V is 0.75 eV and dE/dP is −19.8 meV per GPa.", "The least direct gap changes by +5 meV when squeezed and by −4 meV when stretched, so its dE/d ln V is −0.43 eV and its dE/dP is 11.4 meV per GPa.", "The integral of the spin density's size, which is 0.08 μB per atom, changes by −0.76% when squeezed and by +0.70% when stretched, so d ln m/d ln V is 0.73.", "A slope of under 1 eV in the volume is within the method's error, so even its sign is unsure.", "The remaining notes are on the crystal's structure and ground state.", "The ground state's band edges weren't searched for again with spin–orbit coupling, so its gap with that may be too wide."]}, "run_times": {"this_property": ["r²SCAN+rVV10 relaxation in a fixed cell, 9 runs (40 atoms, 45 k-points, spin-polarised): from 2.5 min to 12 min (both of those: 6 steps) on 16 vCPUs, summing to 46 min.", "r²SCAN+rVV10 single point with band energies, 3 runs (40 atoms, 45 k-points, bands at 120 k-points, spin-polarised): 1.8 to 5.2 min each on 16 vCPUs, summing to 11 min.", "Together these used 15 vCPU-hours."]}}